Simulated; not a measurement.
{"formula": "CaMgSiO4", "space_group": "Pnma", "property": "refractive index and optical absorption", "method": {"name": "r²SCAN by independent particles, moved to HSE06's gap, without excitons, local fields, phonons or spin–orbit coupling", "program": "dft", "known_error": "In our tests on 54 crystals with direct gaps over 1.2 eV, it missed the refractive index measured below the gap by 3% on average, while Abbe numbers were about a quarter too high, and absorption near the edge was often only half the measured."}, "notes": ["The onsets share the error of HSE06's gap. In our tests on 19 crystals other than halides to which it gave over 6 eV, HSE06 missed the measured gap, mostly an edge of absorption, by 0.65 eV on average, and was usually too narrow.", "The remaining notes are on the crystal's structure and ground state.", "The gap in r²SCAN is typically 20 to 30% too narrow, by our tests."], "caution": "The crystal's structure or ground state is in some doubt; see the notes after the results.", "structure": {"cell": {"a": 11.092, "b": 6.366, "c": 4.815}, "sites": [["Ca", "4c", 0.2236, 0.25, 0.4777], ["Mg", "4a", 0, 0, 0], ["Si", "4c", 0.4193, 0.25, 0.9109], ["O", "4c", 0.0518, 0.25, 0.7477], ["O", "4c", 0.4232, 0.25, 0.2469], ["O", "8d", 0.1469, 0.5448, 0.2723]], "relaxed_in": "r²SCAN", "starting_structure": "a measured one from the Crystallography Open Database"}, "values": {"refractive_index_at_long_wavelengths": 1.64, "electronic_permittivity": 2.68, "refractive_index_at_589_nm": 1.65, "birefringence_at_long_wavelengths": 0.004, "birefringence_at_589_nm": 0.005, "abbe_number": 69, "onset_of_direct_absorption_at_1_per_μm_eV": 6.97, "onset_above_band_gap_eV": 0.44, "onset_of_direct_absorption_at_10_per_μm_eV": 7.76, "direct_absorption_at_589_nm_per_μm": 0, "efficiency_of_an_ideal_solar_cell_0.5_μm_thick_by_direct_absorption_percent": 0.0}, "measured": ["Measured: refractive index 1.66 (monticellite, at 589 nm, mean index).", "Measured: refractive index 1.65 (monticellite, at 589 nm, single mean value for anisotropic crystal).", "Measured: refractive index 1.65 (monticellite, at 589 nm, single listed value).", "Measured: size of the birefringence 0.02 (monticellite, single crystal, at 589 nm).", "Measured: size of the birefringence 0.017 (monticellite, at 589 nm).", "Measured: size of the birefringence 0.011 (monticellite, may contain up to 10% forsterite in solid solution)."], "ground_state": {"method": "r²SCAN", "program": "dft", "energy_above_hull_meV_per_atom": 0, "magnetic_order": "none"}, "notes_on_the_results": {"notes": ["Every transition is moved up by 1.07 eV, which makes the least direct gap 6.53 eV, as in HSE06. That is also its band gap.", "The transition across r²SCAN's least direct gap, at Γ, is forbidden or nearly so: its Kane energy 2|p|²/m is under 0.01 eV. The first transition at that point whose mean Kane energy is 1 eV or more lies 0.26 eV higher.", "Direct absorption that is under 1 per μm, but can still matter in a thick piece, begins at the least direct gap of 6.53 eV.", "Some polarisation reaches 1 per μm at 6.81 eV, and at 7.15 eV all of them do, a spread of 0.34 eV. By axis, it is first reached at 7.01 eV along a, 6.81 eV along b and 7.15 eV along c.", "Up to 14 eV, the mean ε₂, smoothed, has peaks of 3.1 at 10.6 eV and 3.4 at 11.4 eV.", "The remaining notes are on the crystal's structure and ground state.", "Learned potentials relaxed some other structures of this formula and put them higher, and DFT didn't calculate them, so one may still be lower."]}, "run_times": {"this_property": ["HSE06 single point (28 atoms, 18 k-points): 27 s on 16 vCPUs (AMD EPYC).", "r²SCAN single point with independent-particle optics, 2 runs (28 atoms, 48 k-points): 35 s (1 k-point for the optics, 70 empty bands) and 10 min (97 empty bands) on 4 vCPUs (Intel Xeon).", "Together these used 51 vCPU-minutes."]}}